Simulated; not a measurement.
{"formula": "C4H18Cl4CoN8O4", "space_group": "P2_1/c", "property": "Bader charges", "method": {"name": "r²SCAN+rVV10, with Bader's analysis of the density", "program": "our DFT code", "known_error": "In our tests on over 100 crystals, our DFT code's and VASP's mean charges of an element differed by 0.01 e in the median, and by about 0.3 e at most, in perchlorates, where our DFT code's match a calculation with all the electrons."}, "notes": ["Sites are numbered by element in the order of the structure's list, and are given only where an element's atoms differ by 0.05 e or more.", "A Bader charge is not an oxidation state: in a salt it's usually smaller, and in an alloy it also counts how the atoms share the space.", "Our own script averages the atoms' charges, and gives any maximum of the density on a bond between two like atoms of a non-metal or metalloid to those atoms.", "The remaining notes are on the crystal's structure and ground state.", "Without a U, the gap in r²SCAN+rVV10 of a compound with moments on an open d shell can be several times too narrow.", "r²SCAN+rVV10 can choose the wrong magnetic order, or give one to a crystal that really has none."], "values": {"mean_charges_e": {"Co": 1.3, "C": 1.94, "O": -1.26, "N": -1.32, "H": 0.53, "Cl": -0.73}, "charges_of_unlike_sites_e": {"C1": 2.04, "C2": 1.85, "H1": 0.49, "H2": 0.5, "H3": 0.49, "H4": 0.49, "H5": 0.65, "H6": 0.49, "H7": 0.52, "H8": 0.49, "H9": 0.62}, "mean_basin_volumes_Å3": {"Co": 10.1, "C": 4.1, "O": 16.2, "N": 15.5, "H": 2.5, "Cl": 30.9}}, "structure": {"cell": {"a": 6.23, "b": 11.231, "c": 11.663, "beta": 108.93}, "sites": [["Co", "2a", 0, 0, 0], ["C", "4e", 0.2227, 0.1262, 0.6507], ["C", "4e", 0.2453, 0.5897, 0.1258], ["O", "4e", 0.2072, 0.132, 0.9687], ["O", "4e", 0.2548, 0.1515, 0.5536], ["N", "4e", 0.2008, 0.2057, 0.7304], ["N", "4e", 0.2037, 0.0087, 0.683], ["N", "4e", 0.2327, 0.6938, 0.1764], ["N", "4e", 0.2924, 0.5817, 0.0236], ["H", "4e", 0.1447, 0.5062, 0.2537], ["H", "4e", 0.1835, 0.1801, 0.8108], ["H", "4e", 0.2081, 0.2058, 0.2131], ["H", "4e", 0.2272, 0.6961, 0.2626], ["H", "4e", 0.2123, 0.2132, 1.0045], ["H", "4e", 0.2615, 0.7298, 0.6375], ["H", "4e", 0.2891, 0.5006, 0.9852], ["H", "4e", 0.3198, 0.6574, 0.9831], ["H", "4e", 0.3664, 0.1071, 0.9963], ["Cl", "4e", 0.2214, 0.5037, 0.7139], ["Cl", "4e", 0.2723, 0.6374, 0.4545]], "relaxed_in": "r²SCAN+rVV10", "starting_structure": "a measured one from the Crystallography Open Database"}, "ground_state": {"method": "r²SCAN+rVV10", "program": "our DFT code", "energy_above_hull_meV_per_atom": 44, "magnetic_order": "antiferromagnetic"}, "run_times": {"this_property": ["Our DFT code, r²SCAN+rVV10 single point with Bader charges (156 atoms, 36 k-points, spin-polarised): 7.9 min on 16 vCPUs (Intel Xeon)."]}}